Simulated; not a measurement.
{"formula": "Ti4InSnN2", "space_group": "P-6m2", "property": "Mössbauer parameters", "of": {"nucleus": "119Sn"}, "method": {"name": "r²SCAN", "program": "dft", "known_error": "In our tests its isomer shifts missed 27 measured ones by 0.12 mm/s on average, and its splittings were typically a quarter off, and too large for tin(II)."}, "notes": ["The parameters are for atoms at rest. Velocities are for the γ ray of 23.87 keV. The splitting has the sign of eQVzz, for the excited level's tabulated quadrupole moment Q of −132 mb (Stone, IAEA, INDC(NDS)-0833, 2021).", "The isomer shift is against CaSnO₃ or SnO₂, from the density at the nucleus by a straight line that is fitted to the measured shifts of 27 sites. How well it ranks similar crystals hasn't been tested.", "Spin–orbit coupling is left out, which can move the gradients at and beside In and Sn. In our tests it moved some heavy elements' by next to nothing, and Bi's in Bi₂Se₃ by over half."], "structure": {"cell": {"a": 3.085, "c": 13.88}, "sites": [["Ti", "2g", 0, 0, 0.3335], ["Ti", "2h", "1/3", "2/3", 0.1722], ["In", "1a", 0, 0, 0], ["Sn", "1d", "1/3", "2/3", 0.5], ["N", "2i", "2/3", "1/3", 0.251]], "relaxed_in": "r²SCAN", "starting_structure": "a calculated one from the Open Quantum Materials Database"}, "values": {"sites": {"Sn": {"isomer_shift_mm_per_s": 1.96, "quadrupole_splitting_mm_per_s": 2.18, "Vzz_1e21_V_per_m2": -26.2, "asymmetry": 0, "Vzz_axis": "along c"}}}, "ground_state": {"method": "r²SCAN", "program": "dft", "energy_above_hull_meV_per_atom": 9, "magnetic_order": "none"}, "notes_on_the_results": {"notes": ["By Löwdin's projections, Sn's valence shell holds 1.41 s and 2.95 p electrons, of which the p orbital along the axis of Vzz holds 1.26 electrons, and the two across it 0.85 each on average. These counts move charge from anions to cations, so they compare only between sites with like neighbours, and to about 0.03 electron. In our tests such counts followed large changes of a gradient, but not always those of about 10%. In a few test crystals an s electron was worth about +3.6 mm/s of shift, and a p electron −0.4."]}, "run_times": {"this_property": ["r²SCAN single point with electric field gradients (8 atoms, 4,056 k-points): 16 s on 16 vCPUs (AMD EPYC).", "r²SCAN single point with electric field gradients (8 atoms, 2,205 k-points): 34 s on 4 vCPUs (AMD EPYC).", "r²SCAN single point (8 atoms, 1,024 k-points): 28 s on 4 vCPUs (AMD EPYC).", "Together these used 8.4 vCPU-minutes."]}}